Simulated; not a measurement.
{"material": "amorphous Y₆₆Zr₁₈Si₉Hf₇ oxide", "nominal_atomic_percent": {"Hf": 2.62, "O": 62.55, "Si": 3.37, "Y": 24.72, "Zr": 6.74}, "how_its_cells_were_made": "The learned potential PET-MAD-S 1.6 cooled 6 melts of about 100 atoms (starting temperature 3500 to 4000 K) at 77 to 270 K/ps, with its pressure corrected to DFT's, to 45% of their starting temperature, and then to 300 K in a few ps. VASP, in r²SCAN+rVV10 without spin, then relaxed each glass's atoms and volume at 0 K. Springs kept the hot anions from pairing. So fast a quench leaves more disorder than a real glass has, and the composition may really crystallise or unmix.", "cell": "Number 1 of 6. One cell's values scatter about the glass's.", "atoms_in_the_cell": {"Hf": 3, "O": 62, "Si": 3, "Y": 24, "Zr": 7}, "structure": {"method": "A learned potential's quench, last relaxed in r²SCAN+rVV10 by our DFT code.", "cubic_cell_side_angstrom": 11.013, "positions_angstrom": {"Hf": [[5.25, 8.17, 1.77], [6.75, 1.99, 1.22], [3.82, 10.33, 7.0]], "O": [[9.29, 4.95, 9.51], [2.11, 3.9, 8.12], [8.76, 9.03, 0.72], [0.24, 8.17, 5.03], [9.37, 2.13, 9.61], [0.7, 1.0, 3.06], [0.77, 9.26, 2.74], [6.19, 1.38, 3.11], [7.43, 7.3, 6.4], [2.51, 6.62, 8.36], [7.61, 3.53, 10.96], [10.37, 3.65, 7.24], [8.78, 9.62, 5.92], [9.38, 2.6, 4.95], [4.03, 5.35, 10.64], [2.28, 3.7, 1.47], [9.77, 6.02, 1.32], [8.42, 0.84, 1.38], [6.58, 3.01, 5.94], [6.54, 6.0, 9.29], [6.44, 0.91, 10.51], [6.53, 5.32, 4.36], [7.33, 3.51, 8.48], [4.69, 3.08, 9.07], [0.51, 9.26, 8.19], [3.37, 0.99, 2.88], [9.22, 0.12, 3.94], [3.36, 9.21, 8.77], [5.11, 5.66, 6.88], [4.98, 0.53, 5.88], [10.65, 0.21, 10.79], [5.07, 8.61, 6.76], [0.08, 4.0, 3.23], [7.7, 3.46, 2.66], [10.62, 2.83, 0.79], [6.45, 8.74, 9.52], [3.12, 6.88, 5.35], [2.56, 0.65, 7.77], [4.14, 3.82, 3.9], [0.91, 5.65, 6.2], [1.43, 9.05, 0.14], [1.16, 5.05, 10.45], [7.81, 0.57, 7.54], [3.57, 9.29, 2.59], [10.81, 0.58, 6.38], [4.3, 6.79, 2.95], [3.34, 0.21, 10.87], [1.55, 6.52, 1.73], [5.29, 3.44, 1.0], [2.52, 9.7, 5.48], [8.88, 7.88, 3.41], [4.29, 8.14, 0.0], [10.21, 7.21, 7.44], [10.6, 7.41, 9.98], [6.77, 6.8, 1.32], [5.34, 10.83, 8.37], [8.9, 9.05, 8.91], [6.04, 9.97, 1.2], [1.03, 1.97, 9.69], [9.15, 5.59, 5.06], [6.11, 8.89, 3.67], [1.62, 3.16, 5.48]], "Si": [[8.52, 3.56, 9.59], [10.31, 8.31, 8.65], [10.69, 1.81, 10.55]], "Y": [[3.01, 4.86, 6.37], [5.34, 7.15, 5.07], [2.11, 10.69, 1.69], [1.6, 7.84, 6.72], [4.78, 10.81, 3.81], [2.73, 3.42, 10.13], [8.01, 7.2, 10.45], [5.96, 1.78, 7.72], [4.79, 7.26, 8.55], [10.7, 8.13, 1.24], [1.68, 10.57, 9.52], [2.16, 2.63, 3.43], [2.31, 7.15, 10.53], [7.94, 9.81, 2.67], [1.05, 2.14, 7.34], [0.4, 10.37, 4.6], [0.24, 5.31, 8.44], [4.0, 4.93, 1.9], [8.41, 10.77, 10.4], [7.25, 5.09, 6.73], [2.27, 7.77, 3.52], [8.15, 5.76, 2.84], [7.11, 9.4, 7.42], [9.72, 2.02, 2.82]], "Zr": [[0.4, 4.8, 1.3], [9.28, 7.71, 5.41], [5.0, 10.2, 10.3], [5.78, 4.32, 10.13], [8.96, 0.82, 5.9], [6.12, 3.3, 4.08], [10.68, 4.25, 5.32]]}}, "density": {"method": "The volume that VASP's r²SCAN+rVV10 gave after the learned potential's quench.", "known_error": "It was 4% from the measured density (root mean square) in 45 oxide glasses and dense films.", "g_per_cm3": 5.45}, "thermal_conductivity": {"method": "Calculated by the harmonic theory of Allen and Feldman, in r²SCAN+rVV10 without spin, by our plane-wave PAW DFT code. That relaxed the cell's atoms again at its volume, to 0.003 eV/Å, and found its force constants by perturbation theory, at 500 eV and Γ. They were interpolated to 4×4×4 wavevectors, with the long-ranged forces of the Born charges. A mode's diffusivity sums its couplings to the others by the heat flux, and we gave that sum's delta function a Gaussian's standard deviation of 1.1 meV, which is four spacings of the lower half of the modes. The modes have Bose–Einstein statistics, and the structure is frozen at every temperature. Anharmonicity, the long free paths of sound waves, any electrons' heat and a film's interfaces are left out.", "known_error": "It usually reads low, and it failed its check on films. For about 55 bulk oxide glasses at room temperature, it gave a median 0.8 of the measured value, and 0.65 to 1.1 for eight in ten. About a quarter of those were measured as diffusivities, which we multiplied by our own heat capacities. For 19 oxide and nitride films the median was 0.8 too, but that range was 0.5 to 1.6, and it predicted the changes between one laboratory's films no better than assuming none. In–Zn and In–Ga–Zn oxides read 0.45 to 0.75, and no oxide of Hf or Zr could be checked. Other temperatures are nearly unchecked, and the cold values can be much lower still, as Si₃N₄'s was at 100 K.", "at_300_k_w_per_m_k": 0.878, "along_x_y_and_z_at_300_k_w_per_m_k": [0.889, 0.835, 0.91], "by_temperature_w_per_m_k": {"100 K": 0.452, "150 K": 0.626, "200 K": 0.745, "250 K": 0.824, "300 K": 0.878, "400 K": 0.943, "500 K": 0.977, "600 K": 0.997}}, "dielectric_response": {"method": "Perturbation theory in r²SCAN+rVV10 by our DFT code, on a shifted 2×2×2 mesh, with the ions' part from the harmonic modes at Γ. One soft mode can dominate that part in a cell.", "known_error": "These weren't themselves checked against measurements. In 356 oxide cells both constants were a median 2% above those of a method in VASP, whose static constant erred by about 25% against measured oxides. That one was 1.6 to 1.8 times too high for five of nine films with much La or Zr, and only 0.4 to 0.6 of the four highest measured constants, those of Nb₂O₅, SrTa₂O₆, LaLuO₃ and a bismuth borate.", "electronic_dielectric_constant": 3.97, "static_dielectric_constant": 19.9, "mean_born_charges_e": {"Hf": 4.79, "O": -2.4, "Si": 3.29, "Y": 3.78, "Zr": 4.82}}, "notes_on_the_results": {"remarks": ["3 of the 6 melts showed Bragg peaks at first, and ended amorphous only when cooled again, faster."]}, "run_times": ["r²SCAN+rVV10 relaxation, perturbation theory with a field and Allen–Feldman sums in our DFT code (99 atoms): 590 s on 16 vCPUs (AMD EPYC)."]}